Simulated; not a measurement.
{"formula": "CuInTe2", "space_group": "I-42d", "property": "sound speeds, the Debye temperature, and rough estimates of the thermal conductivity", "method": {"name": "Christoffel's equation for sound, starting from the crystal as relaxed in rev-vdW-DF2", "program": "VASP 6.6.1", "run_in": "rev-vdW-DF2", "by_quantity": ["Debye temperature, longitudinal speed of sound, transverse speed of sound: rev-vdW-DF2, from the elastic constants"], "in_general": "The elastic constants, from strained cells in the ground state's own method, give the speeds and the Debye temperature. Cahill's model gives the conductivity of a glass, and Slack's formula a rough one for the crystal, with no scattering calculated and the anharmonicity guessed from Poisson's ratio. In our test on 51 measured crystals, with r²SCAN's elastic constants, Slack's was typically off by a factor of 2.6, either way. The ground state's own program gives the stresses. Our own scripts fit the elastic constants to them, and apply the published formulas."}, "values": {"longitudinal_sound_speed_of_a_polycrystal_in_km/s": 3.46, "shear_sound_speed_of_a_polycrystal_in_km/s": 1.78, "Debye_mean_of_the_sound_speeds_in_km/s": 1.98, "highest_sound_speed_in_any_direction_in_km/s": 3.69, "lowest_sound_speed_in_any_direction_in_km/s": 1.38, "acoustic_impedance_of_a_polycrystal_in_MRayl": 20.3, "Debye_temperature_from_the_elastic_constants_in_K": 188, "least_lattice_thermal_conductivity_at_300_K_by_Cahill's_model_in_W/(m_K)": 0.39, "lattice_thermal_conductivity_at_300_K_by_Slack's_formula_in_W/(m_K)": null}, "structure": {"cell": {"a": 6.252, "c": 12.551}, "sites": [["Cu", "4a", 0, 0, 0], ["In", "4b", 0, 0, 0.5], ["Te", "8d", 0.2142, 0.25, 0.125]], "relaxed_in": "rev-vdW-DF2", "starting_structure": "a measured one from the Crystallography Open Database"}, "notes_on_the_results": {"notes": ["Sound, from the elastic constants by VASP's rev-vdW-DF2: in a polycrystal 3.46 km/s lengthwise and 1.78 in shear, from a bulk modulus of 45.4 GPa, a shear modulus of 18.7 GPa and a density of 5.87 g/cm³. Its acoustic impedance is 20.3 MRayl.", "The three waves' speeds in km/s are 3.22, 2.12 and 2.09 along a; 3.21, 2.09 and 2.09 along c. Over all directions they range from 1.38 to 3.69.", "Debye temperature: 188 K, from a mean speed of 1.98 km/s, which is over the single crystal's directions and weights the slowest waves most.", "Cahill's model gives 0.39 W/(m K) at 300 K for the conductivity that its lattice would have as a glass, which is roughly the least that it could have.", "In rev-vdW-DF2 it is a metal, whose electrons carry and scatter heat, so Slack's estimate is left out."]}, "run_times": {"this_calculation": ["The learned potential PET-OMat, finite-difference Hessian to precondition DFT's relaxation, 4 runs (8 atoms): 8 to 9 s each on 4 vCPUs (Intel Xeon), summing to 34 s.", "VASP, rev-vdW-DF2 relaxation in a fixed cell for the elastic constants, 4 runs (8 atoms, 11×11×11 k-mesh): from 9.8 min (2 steps) to 39 min (3 steps) on 16 vCPUs, summing to 94 min.", "Together these used 25 vCPU-hours."]}}